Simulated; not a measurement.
{"property": "adsorption energy", "adsorbate": "Cl", "adsorbate_name": "chlorine atom", "adsorbate_formula": "Cl", "surface": "bare Ta(110)", "series": ["Adsorption of single atoms on bare Ta(110), changing the element", "Adsorption of Cl on the close-packed faces of bare metals, changing the metal"], "definition": "The energy of the slab with one adsorbate, less those of the relaxed clean slab and the free adsorbate, so that a negative one means binding. It has no zero-point, thermal or spin–orbit term.", "method": "Plane-wave PAW DFT, with a dipole correction and Gaussian smearing of 0.2 eV, extrapolated to none. r²SCAN+rVV10 relaxed the slabs at a cutoff of 570 eV with a shifted 3×3 mesh. rev-vdW-DF2, vdW-DF2 and RPBE each relaxed the lowest structure and its references again, with no search of its own (so a looser form may be lower in it) and with the slab scaled to its own lattice, at 510 eV (570 for vdW-DF2). The free adsorbate is in a box, at Γ with 0.01 eV of smearing. The DFT code's cutoffs are the middle of a smooth edge, and its single points have its search for lower electronic states. The slab's runs have no spin, and that with the adsorbate was tested for a magnetic state.", "slab": "The slab was cut from the bulk crystal, with 4 atomic layers. The lowest 2 are held at the bulk's places. Its cell has 64 Ta, and one adsorbate on one side, which is 0.81 per nm².", "search": "The learned potential PET-MAD with D3 and another learned potential proposed poses from 128 starts and 8 further moves. DFT took a few steps in 3 trials, and went on to relax 2. The search didn't look for reactions with the surface or for sites beneath it, which may lie lower. Starts were put in contact, so a barrier may lie between the gas and a structure here.", "known_errors": "Against 21 measured energies of atoms, CH₃, CO and NO on late transition metals, most at a higher coverage than ours, r²SCAN+rVV10 failed our check. It missed them by 0.55 eV on average (23% of their mean), always binding too strongly, and changes between like cases by 0.14 eV (38%). The other methods' errors in the energies were 20% in rev-vdW-DF2, 8% in vdW-DF2 and 8% in RPBE. For CO and NO alone r²SCAN+rVV10's error was 51%, and it put CO on another site on 4 of 5 metals where it is measured on top. None of those adsorbates had Cl. Against the RPA on its own structures, on Cu, Ru, Mo and TiN, r²SCAN+rVV10 bound molecules more strongly by 0.42 eV on average (44%, in 38 cases), and atoms and radicals by 0.45 eV (12%, in 17). rev-vdW-DF2 did so by 21% and 13%. In 70 random cases, two searches that were at least as thorough as this one differed by over 0.05 eV in five (by up to 1.2 eV, or about 50%), and in a sixth only one of them found a minimum with the molecule whole. So a lower structure is missed in a few per cent or more. In 25 cases, 1.3 to 2 times the area moved the energy by 0.02 eV on average (1%), and 0.19 at most. On ten metallic faces two more held layers moved CO's and O's energies by 0.06 eV on average (2%), and by 0.13 at most.", "adsorption_energy_eV": {"r²SCAN+rVV10": -5.07, "rev-vdW-DF2": -4.77, "vdW-DF2": -4.22, "RPBE": -4.27}, "the_same_from_half_of_Cl2_eV": {"r²SCAN+rVV10": -3.76, "rev-vdW-DF2": -3.35, "vdW-DF2": -3.08, "RPBE": -2.98}, "in_r²SCAN+rVV10": {"geometry": {"about": "A bond here is a distance within 0.4 Å of the sum of two covalent radii, or 0.3 Å with H.", "binding": "It is bonded to 3 Ta of the surface, in a hollow with no atom of the next layer beneath it.", "bonds_to_the_surface": {"adsorbate Cl to surface Ta": {"ang": [2.52, 2.52, 2.78], "bond_index_ICOBI": [0.39, 0.39, 0.2]}}, "height_of_its_lowest_Cl_over_the_outermost_Ta_ang": 1.82, "largest_move_in_the_slab_but_for_H_ang": {"Ta": 0.12}, "shortest_distance_to_its_periodic_images_ang": 11.41}, "parts_of_the_energy_eV": {"straining_the_slab": 0.11, "joining_the_two_in_those_shapes": -5.18}, "rVV10's_term_within_the_whole_eV": -0.18, "bader_charges_e": {"net_on_the_adsorbate's_atoms": -0.72, "at_its_closest_bonds_before_and_after": {"surface Ta": [-0.13, 0.08]}}, "work_function_clean_and_covered_eV": [4.98, 4.85], "d_band_centre_of_the_clean_site_from_the_fermi_level_eV": {"Ta": 1.24}, "moments_muB": {"free_adsorbate": 1.0, "clean_slab": 0.0, "slab_with_the_adsorbate": 0.0, "of_which_on_the_adsorbate_by_hirshfeld": 0.0}, "vibrations": {"about": "Harmonic and unscaled. The slab is fixed but for atoms bonded to the adsorbate (unless 6.5 or more times as heavy as their partner), so some modes are partly the slab's. The zero-point change is with all of it fixed. The adsorbed list has only modes with over 12% of their kinetic energy on the adsorbate. Modes against the surface are rough, and those under 100 cm⁻¹ aren't listed.", "adsorbed_per_cm": [259], "change_of_zero_point_energy_on_adsorption_eV": 0.03}, "structure": {"about": "In Å, from the slab's nearest atom, with z along the outward normal.", "cell_ang": [[11.41, 0.0, 0.0], [-3.803, 10.757, 0.0], [0.0, 0.0, 24.0]], "adsorbate": ["Cl 1.21 1.29 1.79"], "nearest_atoms_of_the_slab": ["Ta 0.00 0.00 0.00", "Ta 2.03 2.87 0.00", "Ta 2.95 0.07 -0.01", "Ta -0.92 2.80 -0.03", "Ta 1.02 1.43 -2.23", "Ta 1.03 -2.61 -0.06", "Ta 4.83 2.77 -0.06", "Ta -2.79 0.10 -0.05", "Ta 1.00 5.47 -0.05", "Ta 1.97 -1.25 -2.27"]}}, "as_the_other_functionals_relaxed_it": {"rev-vdW-DF2": {"lattice_longer_by_percent": 0.2, "bond_from_its_Cl_to_Ta_ang": 2.55}, "vdW-DF2": {"lattice_longer_by_percent": 2.7, "bond_from_its_Cl_to_Ta_ang": 2.65}, "RPBE": {"lattice_longer_by_percent": 1.4, "bond_from_its_Cl_to_Ta_ang": 2.59}}, "orbital_levels_from_the_vacuum_eV": {"about": "An empty level within 1.2 eV of the vacuum is left out.", "r²SCAN+rVV10": {"free_adsorbate": {"highest_filled": -8.41, "lowest_empty": -7.13}}}, "runs_below": "They are those on the slab with its adsorbate, and any that ran out of memory. The references' had like inputs, and are left out with their warnings. The first steps were stopped after six on purpose, which the DFT code can call a failure.", "run_times": ["relaxations with a learned potential, and not DFT (65 atoms): 7 s on one shared H100.", "search for poses with the learned potential PET-MAD-S 1.6.0 and D3 (65 atoms): 278 s on 16 vCPUs (AMD EPYC).", "run in the DFT code that needed more memory, 9 runs: 248 to 841 s each on 8 vCPUs (AMD EPYC).", "r²SCAN+rVV10 first steps from several poses in the DFT code (65 atoms): 1,411 s on 16 vCPUs (AMD EPYC).", "r²SCAN+rVV10 relaxation, 2 runs (65 atoms): 150 to 558 s each on 16 vCPUs (AMD EPYC).", "r²SCAN+rVV10 forces at displaced structures, for vibrations, in the DFT code (65 atoms): 3,905 s on 16 vCPUs (AMD EPYC).", "r²SCAN+rVV10 single point (65 atoms): 4,036 s on 16 vCPUs (Intel Xeon).", "rev-vdW-DF2 relaxation (65 atoms): 571 s on 8 vCPUs (AMD EPYC).", "rev-vdW-DF2 single point (65 atoms): 245 s on 8 vCPUs (AMD EPYC).", "vdW-DF2 relaxation (65 atoms): 445 s on 16 vCPUs (AMD EPYC).", "vdW-DF2 single point (65 atoms): 317 s on 8 vCPUs (AMD EPYC).", "RPBE relaxation (65 atoms): 604 s on 8 vCPUs (AMD EPYC).", "RPBE single point (65 atoms): 267 s on 8 vCPUs (AMD EPYC)."]}